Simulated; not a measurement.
{"material": "amorphous SiO₂/largely crystalline HfO₂ with an oxide layer of 50% In and 50% Sn", "family": "dipole layers between amorphous silica and largely crystalline hafnia", "design": {"dopant": "Sn", "codopant": "In", "share": 50}, "added_cations_1e14_per_cm2": {"In": 3.63, "Sn": 3.63}, "method": "Learned potentials made this structure. NEP89 quenched the two films, and PET-MAD relaxed them, and then, with every mass set to 25 u, melted the middle of the stack at 5000 K, held it at 3200 K for 4.5 ps, cooled it to 1400 K in 9 ps and then to 100 K, and relaxed it. r²SCAN at 500 eV (PAW, Γ point, dipole correction) then relaxed it for up to 12 steps, towards 0.12 eV/Å. Atoms tagged 0 stayed where the potentials put them, and those tagged 2 moved as one body. The undoped stacks' and crystalline oxides' values were calculated beforehand in the DFT code, with the same PAW files. A threshold shift is the vacuum step of a blank, which is the same stack with a layer of HfO₂, less this stack's.", "check_against_measurements": "This method missed its check: for six elements, differences between mean shifts were 0.32 V off, where 0.25 was allowed and predicting no change gives 0.44. That supports a large change's direction, and not its size. The other quantities are unchecked. No measured shift was compared for In. No measured shift was compared for Sn.", "limits": "There is no silicon channel, gate metal or fixed charge, and the layer was put at the interface by hand. The potentials have no explicit long-range electrostatics. PET-MAD's energies favour large dipoles more than r²SCAN's do, so it probably exaggerates differences between layers. The slab's free faces can set its gap. The melt's height is fixed by an assumed volume for each oxide, which the added thickness mostly repeats.", "note": "This is one small glass. Its step scatters from glass to glass by 0.6 to 1.2 V, depending on the layer, so only the mean of many is a prediction. A state's shares are as the DFT code divides it among the atoms, and another division would give other shares.", "zero_of_the_shifts": "The blank only adds HfO₂ to HfO₂, which should shift nothing, yet its vacuum step lies 0.26 ± 0.05 V from that of the stack with no layer, for an unknown cause. So the zero of these shifts is unsure by about that much, and those from the blank were mostly more negative than the measured ones. This layer's mean shift is negative from the blank and positive from the stack with no layer, so the calculation doesn't show which way it moves a threshold.", "threshold_shift_of_all_cells_V": {"mean": -0.106, "standard_error": 0.069, "cells": 125, "mean_from_the_stack_with_no_layer": 0.149}, "r2SCAN": {"vacuum_step_hafnia_less_silica_eV": -1.984, "slab_gap_eV": 2.999, "highest_filled_state_shares": {"O": 0.95, "Si": 0.01, "Hf": 0.0, "Sn": 0.02, "In": 0.02}, "lowest_empty_state_shares": {"O": 0.58, "Si": 0.03, "Hf": 0.03, "Sn": 0.18, "In": 0.18}, "threshold_shift_V": 0.207, "largest_force_left_eV_per_angstrom": 0.063, "dopants": {"In": {"effective_coordination_number": 4.95, "oxygen_bond_angstrom": 2.144, "share_of_its_oxygens_on_Si": 0.39, "share_of_its_oxygens_on_Hf": 0.44}, "Sn": {"effective_coordination_number": 4.98, "oxygen_bond_angstrom": 2.036, "share_of_its_oxygens_on_Si": 0.28, "share_of_its_oxygens_on_Hf": 0.56}}, "Si_O_Si_bridges": 42, "oxygens_on_one_Si": 12, "O_O_bonds": 0}, "structure_from_the_learned_potentials": {"cell_angstrom": [10.5, 10.5, 30.0], "elements": "O O Si O Si Si Si O O O O Si O O O O O O O Si O Si O Si O Si Si O O Si O Si O O O O O Si O O Si O Si Si O O Si O O O O Si Si O O O Si O Si O O O O O O O O Si O Si Si O O O O O Hf O O Hf Hf Hf O O Hf O O O O O Hf O O Hf Hf Hf Hf O O O O O Hf O Hf O O O Hf O O O O O O O Hf Hf Hf Hf Hf O Hf Hf O O O O O O Hf O O Hf O O O Hf O O Hf O O O O O Sn O O O O Sn O O O O In O In Sn In O O Sn In O", "tags": "1010111001001001011010101001001001000011101110100000010011100111011000101121211111112112222112121211112112212112222211111121211111112111122111111111111111111111111111", "positions_angstrom": [[3.637, 1.234, 10.188], [4.858, 1.587, 7.883], [4.94, 6.834, 9.789], [4.294, 5.002, 6.962], [0.569, 3.853, 11.821], [4.356, 3.128, 13.551], [8.814, 6.338, 17.007], [9.667, 4.363, 6.366], [8.791, 8.791, 8.509], [0.602, 2.817, 15.615], [9.619, 6.216, 8.029], [8.195, 3.984, 6.987], [4.061, 5.869, 10.724], [8.882, 0.385, 5.415], [7.023, 5.058, 6.631], [10.235, 3.452, 10.472], [2.601, 3.229, 6.15], [2.187, 0.986, 12.313], [7.772, 2.487, 10.869], [2.325, 1.642, 6.251], [3.685, 9.527, 18.573], [7.65, 1.052, 6.261], [6.69, 7.918, 18.947], [9.894, 7.629, 8.766], [4.319, 9.889, 11.944], [5.708, 5.776, 7.218], [1.197, 8.036, 6.49], [8.42, 6.468, 15.416], [0.794, 8.129, 8.087], [0.125, 5.529, 6.936], [5.698, 7.969, 10.676], [8.999, 10.402, 8.515], [2.305, 1.253, 7.854], [4.679, 1.971, 12.478], [0.942, 1.291, 5.508], [7.701, 0.554, 7.813], [5.988, 5.991, 8.806], [3.509, 1.893, 8.761], [8.532, 0.715, 12.693], [6.701, 10.427, 10.985], [3.192, 5.458, 12.034], [0.524, 9.231, 5.637], [5.808, 9.246, 11.703], [3.675, 0.879, 11.758], [0.25, 2.787, 13.009], [8.339, 3.732, 8.584], [9.296, 5.773, 14.124], [3.242, 3.494, 8.77], [4.696, 9.592, 7.327], [5.389, 7.23, 6.557], [7.774, 2.646, 6.208], [4.857, 0.524, 6.626], [4.173, 8.086, 7.234], [8.265, 5.16, 10.8], [3.883, 7.493, 8.728], [3.593, 0.827, 5.642], [8.631, 3.684, 10.165], [5.423, 3.921, 17.448], [9.292, 6.227, 11.472], [1.544, 5.079, 7.596], [6.196, 0.616, 5.727], [0.306, 9.071, 12.499], [2.112, 4.262, 11.6], [9.851, 7.266, 10.372], [0.556, 6.672, 5.869], [9.105, 0.417, 10.041], [8.808, 6.87, 12.931], [10.387, 0.167, 5.995], [2.803, 8.039, 6.374], [2.924, 4.26, 7.365], [8.006, 0.886, 11.162], [10.269, 0.291, 7.605], [5.12, 2.759, 21.332], [8.544, 1.215, 21.7], [6.138, 4.542, 22.762], [0.75, 1.248, 19.86], [1.864, 6.288, 23.738], [5.186, 6.286, 21.044], [5.535, 6.44, 15.472], [1.782, 6.116, 19.689], [6.034, 5.878, 19.042], [5.684, 9.645, 18.706], [7.802, 2.962, 16.245], [8.515, 8.048, 21.803], [9.549, 1.04, 23.516], [2.296, 10.295, 14.788], [10.126, 0.607, 14.806], [6.137, 1.041, 22.769], [8.335, 2.789, 23.863], [3.193, 8.04, 23.7], [7.026, 6.294, 22.143], [1.855, 6.136, 17.706], [3.06, 2.648, 14.444], [1.864, 9.785, 23.742], [3.918, 8.036, 21.775], [7.027, 2.791, 22.144], [2.117, 2.808, 19.728], [8.333, 6.284, 23.859], [7.412, 5.71, 17.549], [6.877, 4.018, 19.7], [6.48, 8.8, 13.1], [10.345, 9.371, 19.831], [9.55, 4.54, 23.503], [8.904, 2.69, 19.099], [7.05, 2.729, 18.109], [3.189, 1.038, 23.689], [0.112, 2.782, 22.8], [9.184, 7.803, 17.609], [7.027, 9.792, 22.147], [8.626, 4.332, 21.722], [2.728, 6.235, 21.909], [8.332, 9.786, 23.869], [0.111, 6.287, 22.803], [0.111, 9.786, 22.811], [6.136, 8.041, 22.77], [0.824, 4.535, 24.576], [4.117, 4.503, 21.865], [4.12, 1.033, 21.835], [1.042, 4.583, 16.437], [9.199, 4.653, 19.774], [3.887, 3.034, 16.451], [8.374, 4.398, 14.013], [9.549, 8.04, 23.512], [8.77, 8.051, 19.722], [3.191, 4.542, 23.688], [2.459, 7.975, 20.189], [3.239, 1.094, 19.979], [2.682, 9.818, 21.864], [2.274, 3.217, 17.749], [2.984, 4.834, 15.741], [3.242, 9.84, 16.546], [5.13, 9.721, 21.03], [0.823, 1.04, 24.585], [9.315, 0.728, 19.696], [7.804, 6.222, 20.246], [5.381, 3.243, 14.809], [0.653, 4.211, 20.023], [1.862, 2.787, 23.736], [0.822, 8.034, 24.583], [7.719, 9.853, 20.182], [1.909, 9.922, 19.602], [3.244, 4.568, 19.995], [9.016, 0.261, 17.782], [2.667, 2.803, 21.87], [8.158, 9.412, 15.272], [3.976, 1.147, 16.661], [9.99, 9.583, 16.58], [10.263, 6.534, 19.843], [0.212, 5.551, 14.868], [3.08, 8.024, 15.526], [9.803, 5.132, 17.495], [9.308, 9.551, 13.625], [6.303, 1.035, 18.616], [4.389, 6.614, 18.311], [2.58, 6.714, 12.787], [0.056, 8.419, 15.1], [1.761, 8.312, 13.799], [1.364, 9.829, 17.546], [6.719, 4.693, 15.496], [3.723, 6.48, 16.505], [6.377, 8.356, 15.107], [10.393, 5.294, 12.261], [4.259, 4.604, 12.936], [1.448, 1.473, 14.101], [9.169, 2.524, 14.708], [5.342, 9.25, 16.685]]}, "structure_after_r2SCAN": {"cell_angstrom": [10.5, 10.5, 30.0], "elements": "O O Si O Si Si Si O O O O Si O O O O O O O Si O Si O Si O Si Si O O Si O Si O O O O O Si O O Si O Si Si O O Si O O O O Si Si O O O Si O Si O O O O O O O O Si O Si Si O O O O O Hf O O Hf Hf Hf O O Hf O O O O O Hf O O Hf Hf Hf Hf O O O O O Hf O Hf O O O Hf O O O O O O O Hf Hf Hf Hf Hf O Hf Hf O O O O O O Hf O O Hf O O O Hf O O Hf O O O O O Sn O O O O Sn O O O O In O In Sn In O O Sn In O", "tags": "1010111001001001011010101001001001000011101110100000010011100111011000101121211111112112222112121211112112212112222211111121211111112111122111111111111111111111111111", "positions_angstrom": [[3.696, 1.209, 10.161], [4.858, 1.587, 7.883], [4.961, 6.85, 9.765], [4.294, 5.002, 6.962], [0.623, 3.844, 11.766], [4.517, 3.106, 13.464], [9.091, 6.3, 16.868], [9.667, 4.363, 6.366], [8.791, 8.791, 8.509], [0.745, 2.792, 15.516], [9.619, 6.216, 8.029], [8.195, 3.984, 6.987], [4.101, 5.867, 10.68], [8.882, 0.385, 5.415], [7.023, 5.058, 6.631], [10.263, 3.498, 10.424], [2.601, 3.229, 6.15], [2.286, 1.017, 12.27], [7.827, 2.498, 10.894], [2.325, 1.642, 6.251], [3.967, 9.536, 18.439], [7.65, 1.052, 6.261], [6.963, 7.895, 18.786], [9.894, 7.629, 8.766], [4.361, 9.851, 11.917], [5.708, 5.776, 7.218], [1.197, 8.036, 6.49], [8.672, 6.413, 15.299], [0.794, 8.129, 8.087], [0.125, 5.529, 6.936], [5.75, 7.988, 10.611], [8.999, 10.402, 8.515], [2.305, 1.253, 7.854], [4.818, 1.918, 12.42], [0.942, 1.291, 5.508], [7.701, 0.554, 7.813], [5.988, 5.991, 8.806], [3.509, 1.893, 8.761], [8.628, 0.691, 12.676], [6.741, 10.453, 10.978], [3.264, 5.433, 11.986], [0.524, 9.231, 5.637], [5.864, 9.241, 11.657], [3.768, 0.861, 11.721], [0.349, 2.758, 12.931], [8.339, 3.732, 8.584], [9.529, 5.728, 13.974], [3.242, 3.494, 8.77], [4.696, 9.592, 7.327], [5.389, 7.23, 6.557], [7.774, 2.646, 6.208], [4.857, 0.524, 6.626], [4.173, 8.086, 7.234], [8.283, 5.173, 10.791], [3.883, 7.493, 8.728], [3.593, 0.827, 5.642], [8.649, 3.696, 10.155], [5.678, 3.942, 17.352], [9.322, 6.237, 11.432], [1.544, 5.079, 7.596], [6.196, 0.616, 5.727], [0.526, 9.096, 12.362], [2.148, 4.281, 11.542], [9.902, 7.274, 10.362], [0.556, 6.672, 5.869], [9.142, 0.421, 10.035], [8.921, 6.908, 12.885], [10.387, 0.167, 5.995], [2.803, 8.039, 6.374], [2.924, 4.26, 7.365], [8.057, 0.892, 11.162], [10.269, 0.291, 7.605], [5.382, 2.754, 21.176], [8.818, 1.21, 21.519], [6.414, 4.541, 22.583], [1.009, 1.246, 19.705], [2.139, 6.287, 23.56], [5.455, 6.284, 20.876], [5.783, 6.411, 15.373], [2.046, 6.11, 19.541], [6.28, 5.861, 18.884], [5.976, 9.635, 18.586], [7.991, 2.915, 16.107], [8.785, 8.046, 21.63], [9.824, 1.038, 23.338], [2.524, 10.32, 14.706], [10.332, 0.556, 14.709], [6.412, 1.04, 22.59], [8.61, 2.788, 23.684], [3.469, 8.039, 23.521], [7.302, 6.293, 21.965], [2.111, 6.138, 17.56], [3.246, 2.638, 14.394], [2.139, 9.784, 23.564], [4.187, 8.029, 21.602], [7.303, 2.79, 21.965], [2.371, 2.802, 19.575], [8.608, 6.283, 23.68], [7.712, 5.647, 17.448], [7.136, 3.986, 19.612], [6.55, 8.768, 13.022], [10.611, 9.371, 19.674], [9.826, 4.539, 23.325], [9.171, 2.683, 18.912], [7.296, 2.724, 17.994], [3.465, 1.036, 23.511], [0.388, 2.781, 22.622], [9.46, 7.768, 17.457], [7.302, 9.79, 21.968], [8.908, 4.333, 21.557], [2.998, 6.231, 21.736], [8.608, 9.784, 23.691], [0.387, 6.286, 22.624], [0.386, 9.784, 22.633], [6.412, 8.04, 22.592], [1.099, 4.534, 24.398], [4.393, 4.495, 21.694], [4.393, 1.032, 21.661], [1.284, 4.558, 16.278], [9.473, 4.65, 19.606], [4.146, 3.046, 16.356], [8.563, 4.373, 13.9], [9.824, 8.039, 23.334], [9.047, 8.042, 19.548], [3.467, 4.54, 23.51], [2.723, 7.967, 20.022], [3.51, 1.107, 19.81], [2.954, 9.813, 21.691], [2.5, 3.196, 17.591], [3.229, 4.833, 15.613], [3.551, 9.854, 16.425], [5.4, 9.716, 20.863], [1.099, 1.039, 24.407], [9.582, 0.728, 19.518], [8.072, 6.21, 20.085], [5.586, 3.259, 14.678], [0.917, 4.208, 19.89], [2.138, 2.786, 23.558], [1.098, 8.033, 24.405], [7.97, 9.842, 20.012], [2.175, 9.92, 19.446], [3.523, 4.558, 19.819], [9.262, 0.197, 17.63], [2.937, 2.803, 21.7], [8.404, 9.34, 15.141], [4.282, 1.162, 16.533], [10.27, 9.553, 16.427], [10.529, 6.53, 19.681], [0.442, 5.516, 14.74], [3.415, 8.062, 15.361], [10.091, 5.106, 17.366], [9.532, 9.51, 13.501], [6.579, 1.04, 18.53], [4.661, 6.644, 18.148], [2.68, 6.674, 12.777], [0.333, 8.38, 14.967], [2.02, 8.392, 13.67], [1.643, 9.82, 17.403], [6.961, 4.678, 15.368], [3.952, 6.49, 16.361], [6.621, 8.311, 15.006], [10.415, 5.28, 12.249], [4.354, 4.557, 12.824], [1.618, 1.487, 14.069], [9.308, 2.454, 14.56], [5.644, 9.278, 16.572]]}, "run_times": ["melt and quench of 2 cells with the learned potential PET-MAD, 64 runs (166 atoms): 2,500 to 6,075 s each on 4 vCPUs (AMD EPYC, Intel Xeon).", "r²SCAN relaxation, 127 runs (166 atoms): 131 to 1,155 s each on 16 vCPUs (AMD EPYC, Intel Xeon).", "HSE06 single point, 4 runs (166 atoms): 437 to 1,219 s each on 16 vCPUs (AMD EPYC, Intel Xeon)."]}